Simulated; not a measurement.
{"formula": "NaEuPt2P2", "space_group": "P6_3/mmc", "property": "plasma frequency and Fermi velocity", "method": {"name": "r²SCAN", "program": "The DFT code and BoltzTraP2 26.3.1", "known_error": "In our tests on 28 metals, its plasma frequencies missed the measured ones by 13% in the median and were mostly too high, most of all in the magnets Fe and FeSn, at 1.7 and 2.6 times the measured."}, "notes": ["BoltzTraP2 interpolated the bands from 224 irreducible k-points. The sums over the Fermi surface are at 300 K, without spin–orbit coupling. The plasma frequency is Drude's, unscreened. All electrons are taken to have one mean free path λ, which isn't calculated. Correlations that make electrons heavier are left out.", "These are the figures of the magnetic order that is given, and can change much with that order.", "The remaining notes are on the crystal's structure and ground state.", "r²SCAN puts Eu's filled 4f levels too high, which narrows the gap of a compound of divalent Eu or closes it, and its volume can be 5% too small. It also binds trivalent Eu too weakly, by about 0.6 eV for each Eu atom beyond its usual error, in our test against measurement.", "r²SCAN can choose the wrong magnetic order in a metal."], "caution": "The crystal's structure or ground state is in some doubt; see the notes after the results.", "structure": {"cell": {"a": 4.018, "c": 17.441}, "sites": [["Na", "2a", 0, 0, 0], ["Eu", "2b", 0, 0, 0.25], ["Pt", "4f", "1/3", "2/3", 0.1235], ["P", "4f", "1/3", "2/3", 0.631]], "relaxed_in": "r²SCAN", "starting_structure": "a calculated one, made by putting other elements into a structure from the Materials Project or the Crystallography Open Database and relaxing it with the learned potential PET-OMat"}, "values": {"plasma_frequency_eV": 4.64, "rms_fermi_velocity_1e5_m_per_s": 4.55, "resistivity_times_mean_free_path_1e-16_ohm_m2": 13.9, "lowest_plasma_frequency_eV": 2.11, "highest_plasma_frequency_eV": 5.49, "resistivity_times_mean_free_path_along_best_axis_1e-16_ohm_m2": 10.8, "resistivity_times_mean_free_path_along_worst_axis_1e-16_ohm_m2": 33.2, "spin_polarisation_of_current_percent": -37}, "ground_state": {"method": "r²SCAN", "program": "dft", "energy_above_hull_meV_per_atom": 64, "magnetic_order": "ferromagnetic", "kind_of_order_is_decided_in_this_method": false}, "notes_on_the_results": {"notes": ["The plasma frequency is 5.49 eV in the ab plane and 2.11 along c, with a root mean square of 4.64.", "The resistivity times λ is 10.8 × 10⁻¹⁶ Ω m² in the ab plane and 33.2 along c, with a harmonic mean of 13.9.", "The mean plasma frequency is 2.61 eV for the majority spin and 3.84 eV for the minority spin, which add in squares. In these sums the two spins have 0.57 and 0.23 states per eV and atom, with root-mean-square velocities of 3.04 and 6.99 × 10⁵ m/s. With one relaxation time, the current's spin polarisation is 37%, in favour of the minority spin.", "The remaining notes are on the crystal's structure and ground state.", "The magnetic order is undecided, since the lowest states are too close to rank with confidence."]}, "run_times": {"this_property": ["r²SCAN single point with band energies, 5 runs (12 atoms, 432 k-points, spin-polarised): from 17 s (bands at 38 k-points) to 44 s (bands at 320 k-points) on 16 vCPUs (Intel Xeon), summing to 2.8 min.", "BoltzTraP2, band interpolation and Boltzmann transport, 3 runs (12 atoms, 30 bands): from 27 s (90 irreducible k-points) to 33 s (38 irreducible k-points) on 4 vCPUs (AMD EPYC), summing to 88 s.", "Together these used 50 vCPU-minutes."]}}